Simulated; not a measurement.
{"formula": "CoSn2Br6", "space_group": "C2/c", "property": "electric field gradients and quadrupole couplings", "method": {"name": "r²SCAN+U+rVV10 (U = 2.3 eV on Co)", "program": "dft", "known_error": "In our tests on 74 crystals, none a known magnet or with a U, 83 quadrupole couplings lay typically 10% from the measured ones, but small ones can be far off, and in four salts with nearly degenerate d orbitals Fe's Mössbauer splittings were mostly 1.6 to 3 times too large."}, "notes": ["The gradients are for atoms at rest. Vzz is the tensor's principal value of largest size. A coupling is the size of eQVzz/h, for the isotope's tabulated quadrupole moment Q (Stone, IAEA, INDC(NDS)-0833, 2021). A site's number counts its element's sites in the structure's order.", "Spin–orbit coupling is left out, which can move the gradients at and beside Sn. In our tests it moved some heavy elements' by next to nothing, and Bi's in Bi₂Se₃ by over half.", "The gradients are those of the magnetic state, whose order, uneven filling of the orbitals or slight distortion can give a site a gradient or an asymmetry that the structure's symmetry forbids. Where it makes a site's atoms differ, the largest is given. An NQR line leaves out the hyperfine field of that order, which would split it.", "The remaining notes are on the crystal's structure and ground state.", "In our tests on five chlorides and bromides, the gap in r²SCAN with a U was up to 1.5 eV too narrow.", "r²SCAN+U+rVV10 can choose the wrong magnetic order, or give one to a crystal that really has none."], "caution": "Some of these results are doubtful; see the notes after them.", "structure": {"cell": {"a": 12.863, "b": 17.904, "c": 6.062, "beta": 122.32}, "sites": [["Co", "4e", 0, 0.1773, 0.25], ["Sn", "8f", 0.1366, 0.4009, 0.1222], ["Br", "8f", 0.1106, 0.0946, 0.6247], ["Br", "8f", 0.1283, 0.246, 0.1381], ["Br", "8f", 0.1584, 0.4187, 0.5901]], "relaxed_in": "r²SCAN+U+rVV10 (U = 2.3 eV on Co)", "starting_structure": "a calculated one from the Alexandria database"}, "values": {"sites": {"Co": {"Vzz_1e21_V_per_m2": -1.8, "asymmetry": 0.59, "isotope": "59Co", "quadrupole_coupling_size_MHz": 18.3, "highest_NQR_line_MHz": 3.77}, "Sn": {"Vzz_1e21_V_per_m2": -8.61, "asymmetry": 0.08}, "Br1": {"Vzz_1e21_V_per_m2": -23.5, "asymmetry": 0.95, "Vzz_axis": "at 89° to its shortest bond (to Co)", "isotope": "79Br", "quadrupole_coupling_size_MHz": 175, "highest_NQR_line_MHz": 100}, "Br2": {"Vzz_1e21_V_per_m2": 25.1, "asymmetry": 0.84, "Vzz_axis": "at 28° to its shortest bond (to Co)", "isotope": "79Br", "quadrupole_coupling_size_MHz": 187, "highest_NQR_line_MHz": 104}, "Br3": {"Vzz_1e21_V_per_m2": 22.5, "asymmetry": 0.14, "Vzz_axis": "towards a neighbouring Sn", "isotope": "79Br", "quadrupole_coupling_size_MHz": 168, "highest_NQR_line_MHz": 84.3}}}, "ground_state": {"method": "r²SCAN+U+rVV10", "program": "dft", "energy_above_hull_meV_per_atom": 68, "magnetic_order": "antiferromagnetic"}, "notes_on_the_results": {"notes": ["By Löwdin's projections, Br1's p orbital along the axis of Vzz holds 1.94 electrons, and the two across it 1.74 each on average; Br2's p orbital along the axis of Vzz holds 1.66 electrons, and the two across it 1.89 each on average; Br3's p orbital along the axis of Vzz holds 1.63 electrons, and the two across it 1.86 each on average. These counts move charge from anions to cations, so they compare only between sites with like neighbours, and to about 0.03 electron. In our tests such counts followed large changes of a gradient, but not always those of about 10%.", "Where the asymmetry is near 1, Vzz's sign and axis say little.", "The remaining notes are on the crystal's structure and ground state.", "The crystal's relaxation moved far from the starting structure.", "The electrons with a U may settle in several states, and this is the lowest that a search found in this cell."]}, "run_times": {"this_property": ["r²SCAN+U+rVV10 single point with electric field gradients (18 atoms, 72 k-points, spin-polarised): 1.8 min on 16 vCPUs (Intel Xeon).", "r²SCAN+U+rVV10 single point (18 atoms, 72 k-points, spin-polarised): 1.9 min on 16 vCPUs (Intel Xeon).", "Together these used 59 vCPU-minutes."]}}